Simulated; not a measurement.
{"material": "amorphous Hf₄₈Al₃₆Si₁₆ oxynitride with 11% N", "family": "amorphous high-κ oxides", "design": {"base": "Hf", "second": "Al", "second_percent": 36, "third": "Si", "third_percent": 16, "fourth": null, "fourth_percent": 0, "nitrogen": 11}, "nominal_atomic_percent": {"Al": 13.21, "Hf": 17.61, "N": 6.96, "O": 56.34, "Si": 5.87}, "method": "The learned potential PET-MAD-S 1.6 cooled 6 melts of about 100 atoms (starting temperature 4000 to 4300 K) at 88 to 95 K/ps, with its pressure corrected to DFT's, to 45% of their starting temperature, and then to 300 K in a few ps. r²SCAN+rVV10 then relaxed each glass's atoms and volume at 0 K. Springs kept the hot anions from pairing. So fast a quench leaves more disorder than a real glass has, and the composition may really crystallise or unmix. VASP then calculated the cells in r²SCAN+rVV10 at one k-point, without spin. A cell counts as relaxed if no force is over 0.15 eV/Å. A learned potential proposes how the ions follow a strain or a field, and directions in which it slides are pinned. That can leave one cell's modulus a fifth too high. The moduli are Voigt's averages, an upper bound. Neighbours are counted within 1.32 times the cation's usual distance to its three nearest anions, and their means are over the cations. The mean bond length averages each kind of bond's median. The formation energy is from the elements' crystals and molecules, whose runs had their own cutoff and k-meshes, with no correction. The electrons' responses are plain r²SCAN's. The spectrum is of independent electrons on a finer mesh, with the empty bands raised by HSE06's shift. Tauc's line is fitted where α is 30,000 to 200,000 per cm, and no gap is given where it ends well below the cells' lowest transitions. The index is at 633 nm, from ε∞ in a finite field, with that spectrum's dispersion.", "check_against_measurements": {"summary": "Against measurements on dense films and bulk glasses of oxides and oxynitrides, this method's mean error, and its root-mean-square error in a change, were: density 1% low and 5% (45 cases); Young's modulus 18% low and 21% (29 cases); index 1% high and 3% (34 cases); dielectric constant κ 3% low and 37% (76 cases); Tauc gap 13% low and 23% (31 cases, and 1 with no value). Over amorphous materials of all sorts, they were 1% high and 2% for 50 bond lengths, and 1% high and 13% for 53 coordination numbers. No formation energy or thermal conductivity was compared.", "properties": {"density": {"bar": "met", "least_change_taken_as_resolved": "12%"}, "Young's modulus": {"bar": "missed, with an error in a change of 21% (23% among films), against a bar of 11% and 64% for predicting no change", "least_change_taken_as_resolved": "26%"}, "refractive index": {"bar": "missed, with an error in a change of 4.1% among films, against a bar of 3.5% and 19% for predicting no change", "least_change_taken_as_resolved": "7%"}, "dielectric constant κ": {"bar": "missed, with an error in a change of 37% (45% among films), against a bar of 15% and 90% for predicting no change", "least_change_taken_as_resolved": "57%"}, "Tauc gap": {"bar": "missed, with an error in a change of 23%, against a bar of 9% and 39% for predicting no change", "least_change_taken_as_resolved": "26%"}, "mean bond length": {"bar": "missed, with an error in a change of 2.7% among films, against a bar of 2% and 22% for predicting no change", "least_change_taken_as_resolved": "4%"}, "mean coordination number": {"bar": "missed, with an error in a change of 13% (15% among films), against a bar of 10% and 69% for predicting no change", "least_change_taken_as_resolved": "17%"}}}, "density_g_per_cm3": {"mean": 6.484, "standard_error": 0.087, "cells": 6}, "youngs_modulus_gpa": {"mean": 149.192, "standard_error": 6.683, "cells": 6}, "refractive_index": {"mean": 1.946, "standard_error": 0.012, "cells": 4}, "static_dielectric_constant": {"mean": 13.639, "standard_error": 0.687, "cells": 4}, "tauc_gap_ev": {"mean": 4.907, "standard_error": 0.084, "cells": 4}, "mean_coordination": {"mean": 5.267, "standard_error": 0.076, "cells": 6}, "mean_bond_length_angstrom": {"mean": 1.968, "standard_error": 0.004, "cells": 6}, "formation_energy_ev_per_atom": {"mean": -3.18, "standard_error": 0.008, "cells": 6}, "reuss_lower_bound_on_youngs_modulus_gpa": 139.076, "neighbours": {"Al": {"N": {"number": 0.625, "median_distance_angstrom": 1.858}, "O": {"number": 3.95, "median_distance_angstrom": 1.816}}, "Hf": {"N": {"number": 0.736, "median_distance_angstrom": 2.133}, "O": {"number": 5.472, "median_distance_angstrom": 2.116}}, "N": {"Al": {"number": 1.19, "median_distance_angstrom": 1.858}, "Hf": {"number": 1.857, "median_distance_angstrom": 2.133}, "Si": {"number": 0.548, "median_distance_angstrom": 1.698}}, "O": {"Al": {"number": 0.932, "median_distance_angstrom": 1.816}, "Hf": {"number": 1.711, "median_distance_angstrom": 2.116}, "Si": {"number": 0.345, "median_distance_angstrom": 1.637}}, "Si": {"N": {"number": 0.657, "median_distance_angstrom": 1.698}, "O": {"number": 3.343, "median_distance_angstrom": 1.637}}}, "spectrum": {"note": "Near and below the gap it includes the defect states that so fast a quench leaves.", "photon_energy_ev": [3.9, 4.4, 4.9, 5.4, 5.9, 6.4, 6.9, 7.4, 7.9], "epsilon_2": [0.0, 0.0, 0.026, 0.218, 0.552, 1.343, 2.082, 2.979, 3.542]}, "notes_on_the_results": {"remarks": ["HSE06's highest filled and lowest empty levels at Γ, which may be a defect's, lie 4.51, 4.73, 4.64, 4.98 eV apart in the cells. It puts the six levels on each side of the gap 1.01 eV further apart, on average, than r²SCAN does.", "Tauc's line is fitted to the cells' mean r²SCAN spectrum of independent electrons, raised by that much, where α is 30,000 to 200,000 cm⁻¹. α first reaches 10,000 cm⁻¹ at 5.15 eV and 100,000 cm⁻¹ at 6.10 eV.", "The cells' own indices are 1.918, 1.941, 1.976, 1.951, and those cells' mean density is 6.568 g/cm³."]}, "run_times": ["melt and quench on the learned potential PET-MAD-S 1.6 (with VASP's single points, to correct its pressure), 6 runs (98 to 103 atoms): 5,700 to 7,317 s each on 4 vCPUs (AMD EPYC).", "r²SCAN+rVV10 relaxation in VASP, 6 runs (98 to 103 atoms): 254 to 579 s each on 16 vCPUs (AMD EPYC, Intel Xeon).", "r²SCAN response to a field in VASP, 4 runs (98 to 101 atoms): 636 to 1,251 s each on 16 vCPUs (AMD EPYC, Intel Xeon).", "r²SCAN+rVV10 force constants in VASP, 4 runs (98 to 101 atoms): 427 to 1,546 s each on 16 vCPUs (AMD EPYC, Intel Xeon).", "r²SCAN+rVV10 elastic constants in VASP, 6 runs (98 to 103 atoms): 684 to 2,695 s each on 16 vCPUs (AMD EPYC, Intel Xeon).", "HSE06 levels in VASP, 4 runs (98 to 101 atoms): 155 to 217 s each on 16 vCPUs (AMD EPYC).", "r²SCAN optical spectrum in VASP, 4 runs (98 to 101 atoms): 558 to 1,059 s each on 16 vCPUs (AMD EPYC, Intel Xeon)."]}